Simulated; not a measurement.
{"formula": "BaSi4O9", "space_group": "P-6c2", "property": "core-level binding energy in X-ray photoemission", "of": {"line": "O 1s"}, "method": {"name": "HSE06 without the valence electrons' spin–orbit coupling, with a core electron taken out of one atom in a supercell of 84 atoms, and the valence electrons relaxed (ΔSCF)", "program": "dft", "known_error": "In our tests without moments, this calculation in HSE06 missed 25 measured lines of B to Ti by 0.45 eV on average, mostly on the low side."}, "notes": ["The hole leaves the supercell charged. The DFT code adds 0.74 eV for its periodic images, with the electrons' permittivity of 2.7 to 2.8 that it gives in r²SCAN.", "Counted from the valence band's top, an energy tells as much of that top as of the atom's charge, and a spectrum that is counted from the Fermi level would lie higher.", "The sites of O are numbered as the structure lists them, and a value without a site is the mean over its atoms.", "The energies are the calculation's own, with no measured line to set their scale. In the supercell, the DFT code's search for a lower state of the electrons was off. Satellites, vibrations and surfaces are left out.", "The remaining notes are on the crystal's structure and ground state.", "The gap in r²SCAN is typically 20 to 30% too narrow, by our tests."], "values": {"binding_energy_from_the_valence_band_top_eV": 528.1, "binding_energy_from_the_valence_band_top_by_site_eV": {"O1": 528.83, "O2": 527.73}, "counted_from": "the valence band's top"}, "structure": {"cell": {"a": 6.511, "c": 9.376}, "sites": [["Ba", "2a", 0, 0, 0], ["Si", "2c", "1/3", "2/3", 0], ["Si", "6k", 0.4544, 0.0328, 0.25], ["O", "6k", 0.4024, 0.2567, 0.25], ["O", "12l", 0.1102, 0.4395, 0.107]], "relaxed_in": "r²SCAN", "starting_structure": "a calculated one from the Materials Project"}, "ground_state": {"method": "r²SCAN", "program": "dft", "energy_above_hull_meV_per_atom": 9, "magnetic_order": "none"}, "notes_on_the_results": {"notes": ["The same calculation in plain r²SCAN gives a mean of 529.62 eV. Part of that difference is the core's own, and alike in all of the element's crystals."]}, "run_times": {"this_property": ["HSE06 single point (28 atoms, 24 k-points): 26 s on 16 vCPUs (AMD EPYC).", "r²SCAN DFPT permittivity and Born charges with their ground state (28 atoms, 48 k-points, 48-point k-mesh for the density and further k-points of its own for the field's response): 20 s on 16 vCPUs (AMD EPYC).", "pydefect, image-charge correction: 2 s on 4 vCPUs (AMD EPYC).", "HSE06 ΔSCF core-level binding energy from a ground state and a spin-polarised core-hole run, 2 runs (84 atoms, 2×2×2 k-mesh): 16 to 18 min each on 32 vCPUs (AMD EPYC).", "r²SCAN single point (28 atoms, 24 k-points): 12 s on 4 vCPUs (AMD EPYC).", "r²SCAN ΔSCF core-level binding energy from a ground state and a spin-polarised core-hole run, 2 runs (84 atoms, 2×2×2 k-mesh): 84 s to 1.7 min each on 16 vCPUs (AMD EPYC).", "Together these used 19 vCPU-hours."]}}